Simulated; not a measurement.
{"title": "W dissolved in RhSi", "series": ["Guests in RhSi, between the sites", "Guests in RhSi, on the Rh site", "Guests in RhSi, on the Si site", "W in silicides, between the sites", "W in silicides, on a metal's site", "W in silicides, on a non-metal's site"], "method": "Plane-wave PAW DFT in our DFT code, in a neutral periodic cell of the ideal crystal, of fixed size, at 0 K, with no zero-point energy or spin–orbit coupling. The learned potential PET-OMat-S 1.0 proposed starting structures, and gives none of the values. r²SCAN relaxed them with quicker settings: a 2×2×2 k-mesh, a smearing of 0.2 eV, coarser grids, larger cores for a host's late metals, and plane waves that fade out around 390 eV. r²SCAN's energies are single points at those structures, on a 6×6×5 mesh (interpolated from a coarser one) with that cutoff at 450 eV and a search for lower electronic and magnetic states, and are extrapolated from a smearing of 0.1 eV to none. PBEsol, RPBE and optB86b-vdW gave single points on the coarse mesh, with spin only where r²SCAN has moments and with those structures stretched to each one's own lattice, and take r²SCAN's correction for the mesh.", "definitions": "A solution energy is that of putting one guest atom in the crystal, and is positive where that costs energy. The guest comes from body-centred cubic W. A removed host atom goes to a reservoir at either of two limits. Each is where the host meets that pure element (face-centred cubic Rh; diamond-cubic Si) or, if that comes first, where the other element's vacancies cost nothing. Each method has its own limits, which are named as in r²SCAN. These are outer bounds, which ignore antisites, the host's other compounds and any that the guest would form. A relaxation volume is by how much the defect would swell the crystal at a fixed shape (which the bulk modulus also assumes), from the cell's pressure. The strain energy is roughly what that swelling would take off the solution energy, and hasn't been taken off. A route's highest saddle includes the making of any vacancy, and so is its activation energy in equilibrium, along its easiest direction. Routes and sites that aren't listed aren't compared, and may be lower.", "known_errors": "These solution energies haven't been checked against measurements. Interstitials' barriers in compounds haven't been checked against measurements. In compounds, activation energies were on average 51% off the measured ones, and 9 of 10 were too high. That misses our mark for the values. In tests, a final mesh 1.6 times as dense moved 9 solution energies by 0.03 eV on average (0.9% of their size, and 0.06 eV at most). Cells of twice the size moved 15 solution energies by 0.05 eV on average (1.4% of their size, and 0.19 eV at most). VASP in our DFT code's place moved 9 solution energies by 0.01 eV on average (0.3% of their size, and 0.03 eV at most).", "doubts": ["Some of these results are doubtful; see the notes after them."], "host": {"name": "RhSi", "structure": "MnP type", "space_group": "Pnma (62)", "r²SCAN lattice constants, Å": [5.545, 3.092, 6.376], "r²SCAN bulk modulus, GPa": 218, "supercell": "96 sites, at least 11.26 Å from their images", "formation energy, eV per atom": {"r²SCAN": -0.85, "PBEsol": -0.88, "RPBE": -0.79, "optB86b-vdW": -0.78}, "r²SCAN mean Bader charges, e": {"Rh": -0.81, "Si": 0.81}, "r²SCAN chemical potentials, in eV from the pure elements'": {"Rh-rich": {"Rh": 0.0, "Si": -1.69}, "Si-rich": {"Rh": -1.69, "Si": 0.0}}}, "sites": {"on the Rh site": {"solution energy, eV": {"against pure Rh": {"r²SCAN": 2.55, "PBEsol": 2.44, "RPBE": 2.35, "optB86b-vdW": 2.36}, "Rh-rich": {"r²SCAN": 2.55, "PBEsol": 2.44, "RPBE": 2.35, "optB86b-vdW": 2.36}, "Si-rich": {"r²SCAN": 0.85, "PBEsol": 0.67, "RPBE": 0.77, "optB86b-vdW": 0.79}}, "agreement": "r²SCAN, PBEsol, RPBE and optB86b-vdW put its value against pure Rh from 2.35 to 2.55 eV, a spread of 8% of r²SCAN's value.", "in r²SCAN": {"guest's nearest atoms' distances, Å": {"Si": [2.48, 2.48, 2.49, 2.52, 2.53, 2.53], "Rh": [2.82, 2.92, 2.98, 2.98, 3.06, 3.06]}, "guest's Bader charge, e": 0.37, "guest's Bader volume, Å³": 15.5, "guest's moment, μB": 0.53, "relaxation volume, Å³": 3.8, "those distances in the perfect crystal, Å": {"Si": [2.41, 2.41, 2.42, 2.47, 2.51, 2.51], "Rh": [2.84, 2.84, 3.01, 3.01, 3.09, 3.09]}, "guest's distance from the site, Å": 0.07, "largest move of a host atom, Å": 0.08, "strain energy of the fixed cell, eV": 0.01, "atoms around the guest (x y z from it, Å)": "Si -1.08 1.53 1.62; Si -1.08 -1.53 1.62; Si -1.86 0.00 -1.65; Si 0.93 0.00 2.34; Si 1.74 1.59 -0.91; Si 1.74 -1.60 -0.91; Rh 2.75 0.00 0.63; Rh -2.85 0.00 0.64; Rh -0.07 1.56 -2.54; Rh -0.07 -1.56 -2.54; Rh -0.04 3.06 0.06; Rh -0.04 -3.06 0.06"}}, "on the Si site": {"solution energy, eV": {"against pure Si": {"r²SCAN": 3.66, "PBEsol": 3.87, "RPBE": 3.4, "optB86b-vdW": 3.46}, "Rh-rich": {"r²SCAN": 1.97, "PBEsol": 2.1, "RPBE": 1.82, "optB86b-vdW": 1.89}, "Si-rich": {"r²SCAN": 3.66, "PBEsol": 3.87, "RPBE": 3.4, "optB86b-vdW": 3.46}}, "agreement": "r²SCAN, PBEsol, RPBE and optB86b-vdW put its value against pure Si from 3.40 to 3.87 eV, a spread of 13% of r²SCAN's value.", "in r²SCAN": {"guest's nearest atoms' distances, Å": {"Rh": [2.41, 2.41, 2.5, 2.56, 2.6, 2.6], "Si": [2.71, 2.71]}, "guest's Bader charge, e": 1.14, "guest's Bader volume, Å³": 13.6, "guest's moment, μB": 0.0, "relaxation volume, Å³": 7.8, "those distances in the perfect crystal, Å": {"Rh": [2.41, 2.41, 2.42, 2.47, 2.51, 2.51], "Si": [2.66, 2.66, 3.09, 3.09]}, "guest's distance from the site, Å": 0.17, "largest move of a host atom, Å": 0.2, "strain energy of the fixed cell, eV": 0.03, "atoms around the guest (x y z from it, Å)": "Rh -0.91 -1.74 1.40; Rh -0.91 1.74 1.40; Rh -0.90 0.00 -2.33; Rh 1.86 0.00 -1.75; Rh 1.85 -1.65 0.79; Rh 1.85 1.65 0.79; Si -1.99 1.62 -0.88; Si -1.99 -1.62 -0.88; Si 0.12 3.19 -0.17; Si 0.12 -3.19 -0.17; Si -2.64 0.00 2.28"}}, "added, as an interstitial": {"solution energy, eV": {"r²SCAN": 4.75, "PBEsol": 4.72, "RPBE": 4.35, "optB86b-vdW": 4.42}, "agreement": "r²SCAN, PBEsol, RPBE and optB86b-vdW put it from 4.35 to 4.75 eV, a spread of 8% of r²SCAN's value.", "in r²SCAN": {"form": "The guest is on a site of Rh, 0.18 Å from its centre. Empty or shared site: Si (2.4 Å from the guest). An atom of Rh (2.5 Å from the guest) lies off the sites, 2.21 Å from an atom of Si. An atom of Si (2.9 Å from the guest) lies off the sites, 2.21 Å from an atom of Rh.", "guest's nearest atoms' distances, Å": {"Si": [2.47, 2.51, 2.53, 2.58, 2.67, 2.86], "Rh": [2.48, 2.83, 2.92, 2.98, 2.98, 3.2]}, "guest's Bader charge, e": 0.56, "guest's Bader volume, Å³": 15.2, "guest's moment, μB": 0.46, "relaxation volume, Å³": 24.1, "atoms around the guest (x y z from it, Å)": "Si -1.03 -1.45 1.70; Rh -1.77 1.57 -0.73; Si 0.97 0.17 2.31; Si 1.84 -1.46 -0.93; Si -1.09 1.68 1.62; Si 1.79 1.76 -0.90; Rh 2.76 0.16 0.61; Si -1.62 0.07 -2.36; Rh 0.03 -2.92 0.07; Rh -2.85 -0.15 0.86; Rh 0.00 -1.58 -2.53; Rh 0.06 1.85 -2.60; Rh 0.06 3.35 0.10", "strain energy of the fixed cell, eV": 0.3}}}, "compared": {"Rh-rich": {"lowest of these sites": {"r²SCAN": "Si site", "PBEsol": "Si site", "RPBE": "Si site", "optB86b-vdW": "Si site"}, "each route's highest saddle over the guest on its lowest site, eV": {"as an interstitial": {"r²SCAN": 3.72, "PBEsol": 3.62, "RPBE": 3.46, "optB86b-vdW": 3.54}, "by Rh vacancies": {"r²SCAN": 6.14, "PBEsol": 5.73, "RPBE": 5.54, "optB86b-vdW": 5.62}}, "lowest of these routes": {"r²SCAN": "as an interstitial", "PBEsol": "as an interstitial", "RPBE": "as an interstitial", "optB86b-vdW": "as an interstitial"}}, "Si-rich": {"lowest of these sites": {"r²SCAN": "Rh site", "PBEsol": "Rh site", "RPBE": "Rh site", "optB86b-vdW": "Rh site"}, "each route's highest saddle over the guest on its lowest site, eV": {"as an interstitial": {"r²SCAN": 4.83, "PBEsol": 5.06, "RPBE": 4.51, "optB86b-vdW": 4.64}, "by Rh vacancies": {"r²SCAN": 3.87, "PBEsol": 3.63, "RPBE": 3.43, "optB86b-vdW": 3.58}}, "lowest of these routes": {"r²SCAN": "by Rh vacancies", "PBEsol": "by Rh vacancies", "RPBE": "by Rh vacancies", "optB86b-vdW": "by Rh vacancies"}}}, "notes_on_the_results": {"doubts": ["The route by Rh vacancies has doubts, which its own record lists."]}, "run_times": ["r²SCAN relaxation of the perfect supercell, in our DFT code (96 atoms): 36 s on 16 vCPUs (AMD EPYC).", "r²SCAN single points at the full cutoff, on the fine mesh with a search for lower electronic states, and on the coarse mesh, in our DFT code, 11 runs (96 to 97 atoms): 22 to 65 s each on one H100.", "single points in PBEsol, RPBE, optB86b-vdW, in our DFT code, 4 runs (96 to 97 atoms): 8 to 66 s each on one H100.", "relaxations of a reference crystal or molecule in each functional, in our DFT code, 8 runs (1 to 8 atoms): 5 to 69 s each on 8 vCPUs (AMD EPYC).", "a search for single sites' forms with the learned potential PET-OMat-S 1.0, which only proposes structures, 2 runs (96 atoms): 38 to 41 s each on 4 vCPUs (Intel Xeon).", "r²SCAN relaxations of one site, in our DFT code, 2 runs (96 atoms): 106 to 147 s each on 8 vCPUs (AMD EPYC).", "a search for forms and paths with the learned potential PET-OMat-S 1.0, which only proposes structures, 2 runs (97 atoms): 940 to 1,232 s each on 8 vCPUs (AMD EPYC, Intel Xeon).", "a stretch of the search for the lowest path, which is many r²SCAN relaxations and elastic bands, in our DFT code (97 atoms): 1,272 s on one H100."]}